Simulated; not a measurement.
{"formula": "CsLaNb2O7", "space_group": "P4/mmm", "property": "Bader charges", "method": {"name": "r²SCAN, with Bader's analysis of the density", "program": "our DFT code", "known_error": "In our tests on over 100 crystals, our DFT code's and VASP's mean charges of an element differed by 0.01 e in the median, and by about 0.3 e at most, in perchlorates, where our DFT code's match a calculation with all the electrons."}, "notes": ["Sites are numbered by element in the order of the structure's list, and are given only where an element's atoms differ by 0.05 e or more.", "A Bader charge is not an oxidation state: in a salt it's usually smaller, and in an alloy it also counts how the atoms share the space.", "Our own script averages the atoms' charges, and gives any maximum of the density on a bond between two like atoms of a non-metal or metalloid to those atoms.", "The remaining notes are on the crystal's structure and ground state.", "The gap in r²SCAN is typically 20 to 30% too narrow, by our tests."], "structure": {"cell": {"a": 3.902, "c": 11.356}, "sites": [["Cs", "1a", 0, 0, 0], ["La", "1b", 0, 0, 0.5], ["Nb", "2h", 0.5, 0.5, 0.3002], ["O", "1d", 0.5, 0.5, 0.5], ["O", "2h", 0.5, 0.5, 0.1441], ["O", "4i", 0, 0.5, 0.3372]], "relaxed_in": "r²SCAN", "starting_structure": "a measured one from the Crystallography Open Database"}, "values": {"mean_charges_e": {"Cs": 0.9, "La": 2.2, "Nb": 2.84, "O": -1.25}, "charges_of_unlike_sites_e": {"O1": -1.39, "O2": -1.12, "O3": -1.29}, "mean_basin_volumes_Å3": {"Cs": 34.4, "La": 17.4, "Nb": 9.3, "O": 14.7}}, "ground_state": {"method": "r²SCAN", "program": "our DFT code", "energy_above_hull_meV_per_atom": 10, "magnetic_order": "none"}, "run_times": {"this_property": ["Our DFT code, r²SCAN single point with Bader charges (11 atoms, 256 k-points): 14 s on 4 vCPUs (AMD EPYC)."]}}